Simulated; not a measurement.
{"material": "amorphous Al₄₃Mg₂₃Si₁₈B₁₆ oxynitride with 47% N", "nominal_atomic_percent": {"Al": 19.6, "B": 7.29, "Mg": 10.48, "N": 25.58, "O": 28.85, "Si": 8.2}, "how_its_cells_were_made": "The learned potential PET-MAD-S 1.6 cooled 6 melts of about 101 atoms (starting temperature 3700 to 4300 K) at 100 to 120 K/ps, with its pressure corrected to DFT's, to 45% of their starting temperature, and then to 300 K in a few ps. VASP, in r²SCAN+rVV10 without spin, then relaxed each glass's atoms and volume at 0 K. Springs kept the hot anions from pairing. So fast a quench leaves more disorder than a real glass has, and the composition may really crystallise or unmix.", "caution": "Some of these results are doubtful; see the notes after them.", "cell": "Number 3 of 6. One cell's values scatter about the glass's.", "atoms_in_the_cell": {"Al": 20, "B": 8, "Mg": 10, "N": 26, "O": 29, "Si": 8}, "structure": {"method": "A learned potential's quench, last relaxed in r²SCAN+rVV10 by our DFT code.", "cubic_cell_side_angstrom": 10.421, "positions_angstrom": {"Al": [[3.56, 4.9, 2.85], [2.75, 0.85, 5.7], [7.47, 5.98, 10.32], [0.13, 1.9, 1.58], [4.71, 0.24, 7.92], [1.82, 7.45, 2.92], [5.37, 10.25, 0.55], [3.69, 3.1, 7.85], [0.96, 5.11, 3.97], [4.72, 7.31, 1.44], [8.95, 4.31, 1.75], [8.02, 2.54, 3.88], [1.5, 8.34, 6.12], [9.89, 3.21, 9.55], [3.27, 1.91, 2.52], [0.74, 4.63, 7.17], [1.85, 4.42, 0.88], [0.6, 9.07, 0.5], [10.19, 2.28, 6.27], [4.84, 7.44, 4.02]], "B": [[4.87, 6.89, 9.51], [2.55, 2.83, 4.64], [3.43, 9.05, 9.91], [0.91, 1.25, 3.93], [7.13, 0.36, 7.04], [6.44, 5.03, 2.88], [9.1, 8.16, 9.36], [10.17, 7.17, 4.86]], "Mg": [[9.1, 7.14, 2.6], [3.51, 5.11, 5.98], [6.79, 2.69, 9.05], [8.43, 4.9, 5.06], [5.39, 10.3, 3.38], [5.58, 2.72, 4.9], [1.98, 7.33, 9.21], [8.73, 6.92, 7.05], [7.02, 1.73, 1.75], [7.68, 8.91, 4.79]], "N": [[5.65, 8.86, 1.74], [3.79, 7.62, 10.15], [5.18, 5.92, 2.87], [7.26, 0.01, 0.55], [9.99, 0.16, 1.0], [6.8, 4.09, 3.89], [1.93, 5.68, 2.33], [1.33, 2.02, 5.15], [9.14, 4.92, 10.33], [4.67, 1.22, 1.55], [8.31, 9.22, 2.9], [1.1, 7.09, 4.72], [8.86, 7.13, 4.9], [0.73, 3.08, 0.39], [9.13, 9.61, 9.03], [10.31, 7.64, 9.95], [6.29, 1.2, 7.63], [8.9, 2.55, 2.27], [5.04, 6.6, 8.09], [8.0, 9.9, 6.52], [4.36, 10.03, 9.54], [0.49, 8.5, 2.27], [1.53, 1.5, 2.69], [3.72, 1.92, 4.42], [2.66, 4.23, 4.4], [3.52, 3.6, 1.52]], "O": [[10.29, 3.26, 7.82], [9.77, 5.24, 3.04], [5.04, 4.08, 6.91], [2.07, 9.26, 10.02], [7.25, 5.67, 6.53], [7.97, 7.54, 0.96], [3.51, 7.9, 2.9], [6.27, 2.99, 0.51], [2.58, 7.59, 7.36], [8.66, 1.89, 9.59], [6.68, 1.36, 3.79], [7.36, 5.22, 1.79], [4.24, 6.85, 5.59], [2.33, 9.65, 5.46], [8.72, 2.75, 5.44], [10.34, 8.53, 6.91], [3.5, 1.43, 7.21], [5.71, 6.42, 0.06], [10.32, 5.93, 7.98], [4.69, 9.2, 6.96], [2.45, 4.26, 7.38], [0.14, 4.65, 5.53], [1.47, 5.54, 9.92], [4.27, 2.81, 9.43], [10.35, 0.75, 7.09], [10.24, 0.36, 3.96], [8.12, 7.29, 8.9], [5.81, 8.76, 4.48], [6.81, 4.68, 8.9]], "Si": [[9.86, 9.81, 2.64], [4.22, 7.69, 7.01], [8.73, 0.36, 10.2], [6.1, 5.27, 7.58], [4.67, 2.72, 0.6], [10.31, 5.96, 9.66], [7.32, 8.94, 1.54], [9.49, 9.88, 7.36]]}}, "density": {"method": "The volume that VASP's r²SCAN+rVV10 gave after the learned potential's quench.", "known_error": "It was 4% from the measured density (root mean square) in 45 oxide glasses and dense films.", "g_per_cm3": 2.82}, "thermal_conductivity": {"method": "Calculated by the harmonic theory of Allen and Feldman, in r²SCAN+rVV10 without spin, by our plane-wave PAW DFT code. That relaxed the cell's atoms again at its volume, to 0.003 eV/Å, and found its force constants by perturbation theory, at 500 eV and Γ. They were interpolated to 4×4×4 wavevectors, with the long-ranged forces of the Born charges. A mode's diffusivity sums its couplings to the others by the heat flux, and we gave that sum's delta function a Gaussian's standard deviation of 1.6 meV, which is four spacings of the lower half of the modes. The modes have Bose–Einstein statistics, and the structure is frozen at every temperature. Anharmonicity, the long free paths of sound waves, any electrons' heat and a film's interfaces are left out.", "known_error": "It usually reads low, and it failed its check on films. For about 55 bulk oxide glasses at room temperature, it gave a median 0.8 of the measured value, and 0.65 to 1.1 for eight in ten. About a quarter of those were measured as diffusivities, which we multiplied by our own heat capacities. For 19 oxide and nitride films the median was 0.8 too, but that range was 0.5 to 1.6, and it predicted the changes between one laboratory's films no better than assuming none. In–Zn and In–Ga–Zn oxides read 0.45 to 0.75, and no oxide of Hf or Zr could be checked. Other temperatures are nearly unchecked, and the cold values can be much lower still, as Si₃N₄'s was at 100 K.", "cautions": ["Some of these results are doubtful; see the notes after them."], "at_300_k_w_per_m_k": 1.24, "along_x_y_and_z_at_300_k_w_per_m_k": [1.25, 1.19, 1.26], "by_temperature_w_per_m_k": {"100 K": 0.513, "150 K": 0.79, "200 K": 0.991, "250 K": 1.13, "300 K": 1.24, "400 K": 1.37, "500 K": 1.44, "600 K": 1.49}, "notes_on_the_results": {"cautions": ["In this cell, halving or doubling the Gaussian changes the value at 100 K by 13%."]}}, "dielectric_response": {"method": "Perturbation theory in r²SCAN+rVV10 by our DFT code, on a shifted 2×2×2 mesh, with the ions' part from the harmonic modes at Γ. One soft mode can dominate that part in a cell.", "known_error": "These weren't themselves checked against measurements. In 356 oxide cells both constants were a median 2% above those of a method in VASP, whose static constant erred by about 25% against measured oxides. That one was 1.6 to 1.8 times too high for five of nine films with much La or Zr, and only 0.4 to 0.6 of the four highest measured constants, those of Nb₂O₅, SrTa₂O₆, LaLuO₃ and a bismuth borate.", "electronic_dielectric_constant": 3.25, "static_dielectric_constant": 8.23, "mean_born_charges_e": {"Al": 2.66, "B": 1.81, "Mg": 2.06, "N": -2.2, "O": -1.92, "Si": 3.07}}, "notes_on_the_results": {"caution": ["In this cell, as last relaxed in r²SCAN+rVV10 by our DFT code, boron has only two neighbours within 2 Å at 2 of 8 sites. The learned potential's fast quench often leaves such atoms, which a real glass needn't have. In r²SCAN+rVV10, cells with them typically have a harmonic mode at 1,800 to 2,100 cm⁻¹, which cells without them lack."]}, "run_times": ["r²SCAN+rVV10 relaxation, perturbation theory with a field and Allen–Feldman sums in our DFT code (101 atoms): 374 s on 16 vCPUs (AMD EPYC)."]}